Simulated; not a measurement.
{"title": "HCl breaking the Si–O back bond of (*O)₃Si(CH₃), on α-cristobalite SiO₂(101) with 4.9 single silanols per nm²", "sort": "cleavage of a back bond", "process": "chemical etching, by neutral molecules or atoms in a vacuum, with no ions, light or solvent", "equation": "(*O)₃Si(CH₃) + HCl(g) → (*O)₂SiCl(CH₃) + *OH", "notation": "A star marks an atom that is bound to the rest of the solid, a dot a dangling bond, and (g) one molecule or atom in the gas.", "surface": "α-cristobalite SiO₂(101) with 4.9 single silanols per nm². On the reacting Si atom, CH₃ took the place of OH.", "molecules": ["HCl, hydrogen chloride"], "series": [{"series": "A molecule breaks one of a surface atom's bonds (the proton's relay: none; the surface: α-cristobalite SiO₂(101) with 4.9 single silanols per nm²; the site: 1; the bond: to *O (a back bond); the atom's end groups: (CH₃); the atom's bonds to the solid: 3)", "what_changes": "the etchant", "here": "HCl"}, {"series": "A molecule breaks one of a surface atom's bonds (the etchant: HCl; the proton's relay: none; the surface: α-cristobalite SiO₂(101) with 4.9 single silanols per nm²; the site: 1; the bond: to *O (a back bond); the atom's bonds to the solid: 3)", "what_changes": "the atom's end groups", "here": "(CH₃)"}, {"series": "A molecule breaks one of a surface atom's bonds (the etchant: HCl; the proton's relay: none; the atom's end groups: (CH₃); the atom's bonds to the solid: 3; the kind of bond: one to the solid)", "what_changes": "the surface and its site", "here": "α-cristobalite SiO₂(101) with 4.9 single silanols per nm²; site 1; (*O)₃Si(CH₃); bond to *O (a back bond)"}], "method": {"slab": "The slab was cut from the bulk crystal, with two sheets of tetrahedra. Its lowest layers are held at the bulk's places, and their cut bonds are capped with H. Its top was annealed with the learned potential PET-MAD-S 1.6, and r²SCAN+rVV10 then chose among several forms. For this record DFT relaxed all but the 40 held atoms of the slab's 114 (Si₃₂CH₁₈O₆₃), in a periodic cell of 12.86 by 12.86 Å at 99° (1.63 nm²) that is 22.5 Å high. The cell's sides and the held atoms' places were set beforehand, with our DFT code, another plane-wave PAW code.", "dft": "Plane-wave PAW DFT in VASP 6.6.1, with a cutoff of 500 eV, the Γ point alone, Gaussian smearing of 0.01 eV and a dipole correction. Each gas is one molecule in a box, at the same cutoff. The PAW datasets are VASP's C_GW_new, Cl_h, H_GW, O_GW_new and Si, whose projectors are applied in real space on slabs. Structures were converged on r²SCAN+rVV10's own forces, to 0.03 eV/Å unless a doubt says otherwise, by our optimiser, in which a learned potential only chooses the next point. Each energy is then a single point from a fresh start, with its total moment held at a whole number. Where a closed shell on a slab had orbitals that polarise easily, or a narrow gap, a start with opposed moments was tried too, and a triplet if that won, if the gap was narrow or, in r²SCAN+rVV10, if one atom had filled and empty levels close together. A molecule with a small gap was tried at other total moments. Other methods began from r²SCAN+rVV10's moments, and on a slab kept an open shell's total. The lowest state is given, and that search can miss a lower one. The values in HSE06-D3(BJ), rev-vdW-DF2 and RPBE are such single points on r²SCAN+rVV10's structures, and not those methods' own minima or saddles. RPBE has no dispersion term, so can put a state that dispersion binds, as it does a large adsorbed molecule, far too high. Short launches in RPBE start each run, seed its spins, and print the charges of r²SCAN+rVV10's orbitals, which they then hold still. Their energies and forces, of which VASP can warn, aren't used. HSE06's exact exchange is on VASP's coarser grid (PRECFOCK = Fast), which by an estimate puts about 1% of such cases off by 0.02 to 0.05 eV, or over 10% of a small value.", "search": "Paths were searched with the potential PET-MAD (PET-MAD-S 1.6, learned from r²SCAN without spin), with D3(BJ) added. From 3 choices of reacting atoms it relaxed 179 poses with the bonds half made, tried to climb from 27 of them to saddles, and drove the bonds from 16 other starts, and found 14 paths, repeats included. 5 of the lowest paths were then tried in DFT. The record gives one that runs downhill from the gas if there is one, and otherwise the lowest, preferring those without side reactions. Each saddle has a negative curvature in DFT, and was followed down on both sides. A lower path, or another reaction altogether, may exist. Any barrier between the gas and the path's start wasn't searched for in DFT. Beside those counts, a second search from 40 new starts, with another learned potential, offered DFT two further paths. The lowest product was also sought by a second search, from new starts.", "clusters": "A value “on a cluster” is the slab's in HSE06-D3(BJ), plus the named method's less HSE06-D3(BJ)'s on CH9ClO3Si2, which is cut from each structure around the reacting atoms, with H on its 5 cut bonds. A gas is its own cluster. Those runs are PySCF's, all-electron and scalar-relativistic (X2C), with density fitting and no counterpoise correction. The functionals are in x2c-TZVPPall with added diffuse functions, and the VV10 and rVV10 terms are evaluated on densities that were converged without them. CCSD(T) is on restricted Hartree–Fock orbitals in x2c-TZVPPall, with a frozen core, and without the empty natural orbitals that MP2 and HSE06 hardly fill. MP2 adds those orbitals and the step to x2c-QZVPPall with diffuse functions, without extrapolating. Whatever the cluster leaves out, such as most of a molecule's binding by dispersion, stays the hybrid's. As a test of the cut, the change from r²SCAN+rVV10 to HSE06-D3(BJ) in the barrier differs by 0.01 eV between cluster and slab, or 1% of that value. In six steps of deposition, ωB97M-V's values on a cluster lay a mean 0.07 eV (6%) from its values on the whole slab in our DFT code, mostly binding more, and 0.19 eV (25%) for one adsorption.", "zero_point_terms": "They are harmonic, from the vibrations of 11 atoms at and around the reacting bonds, with all the others held. DFT's are from central differences of 0.03 Å, which soften the turning of an X–H, so that a free H₂'s or HF's reads up to about 200i cm⁻¹. "}, "known_errors": ["Where 17 saddles from the same search were set against experiments, mostly for small molecules on silicon and metals, r²SCAN+rVV10's energy from the gas was off by 0.38 eV on average (70% of their mean size), and too low in 16. Against seven measured activation energies of eliminations from silanes, halodisilanes and germanes in the gas, r²SCAN+rVV10 with zero-point terms was off by 0.18 eV on average (8%), and missed our mark on the changes between like reactions (0.28 eV off, or about 100% of their mean size). On those molecules ωB97M-V (7%) and CCSD(T) (5%) met our marks. The highest step of one atom's removal didn't predict the measured activation energies of eight whole etches of Si and SiO₂, and missed our mark. Three of those, all by halogens or their atoms, had a stage for which no path to a stable product was found, and the other five were off by 0.8 eV on average (about 80%). These checks, and any counts of repeated searches, are from calculations in our DFT code, another code. The quickest 26 of 28 steps that were searched afresh in both codes had the same sort of outcome, though in one a search found only a part of the path. Their r²SCAN+rVV10 barriers and other energies differed by a mean 0.018 eV (under 2%), and by at most 0.05 eV but for two reaction energies (0.13 and 0.28 eV), whose searches probably found different products. The other 2 weren't compared.", "In a random 44 steps with a whole barrier, a harder search from another seed moved that by a mean 0.04 eV (3%), and lowered no highest saddle by over 0.05 eV, but in two it found only a barrier 0.3 or 0.5 eV (5 or 48%) higher. Of eight with a partial or stray path, it lowered one by 1.05 eV (75% of those barriers' mean). Of 11 with no barrier, it gave a saddle in one. ", "Energies are electronic ones, extrapolated to no smearing, with no zero-point, thermal or entropy terms and no spin–orbit coupling. They hold for this slab and coverage, and the slab's size wasn't varied for this case."], "reacting_bonds": {"mechanism_searched": "The reacting Si atom gains Cl, and the O atom from which it parts gains H.", "site_and_mechanism": "directly", "bonds_to_form": ["Si81–Cl115", "O57–H116"], "bonds_to_break": ["Cl115–H116", "Si81–O57"]}, "outcome": "One saddle was found on the path.", "values": [{"quantity": "barrier", "definition": "The energy of the saddle less that of the adsorbed complex. The path itself starts 0.26 eV above the latter, and no barrier between those two was calculated.", "eV": {"r²SCAN+rVV10": 1.77, "CCSD(T) on a cluster": 1.97, "HSE06-D3(BJ)": 1.8, "rev-vdW-DF2": 1.7, "RPBE": 1.89, "ωB97M-V on a cluster": 1.8}, "agreement": "The slab's 3 methods with dispersion span 0.10 eV, or 6% of r²SCAN+rVV10's value.", "zero_point_term_to_add_eV": {"r²SCAN+rVV10": 0.06}}, {"quantity": "saddle's energy from the gas", "definition": "The energy of the saddle less that of the reactants apart. It's negative where the saddle lies below the gas's level.", "eV": {"r²SCAN+rVV10": 1.3, "CCSD(T) on a cluster": 1.51, "HSE06-D3(BJ)": 1.33, "rev-vdW-DF2": 1.25, "RPBE": 1.79, "ωB97M-V on a cluster": 1.35}, "agreement": "The slab's 3 methods with dispersion agree on the sign, and span 0.08 eV, or 6% of r²SCAN+rVV10's value. RPBE, without dispersion, has the same sign as r²SCAN+rVV10.", "zero_point_term_to_add_eV": {"r²SCAN+rVV10": 0.12}}, {"quantity": "reverse barrier", "definition": "The energy of the saddle less that of the path's end.", "eV": {"r²SCAN+rVV10": 1.18, "CCSD(T) on a cluster": 1.23, "HSE06-D3(BJ)": 1.17, "rev-vdW-DF2": 1.11, "RPBE": 1.19, "ωB97M-V on a cluster": 1.16}, "agreement": "The slab's 3 methods with dispersion span 0.07 eV, or 6% of r²SCAN+rVV10's value.", "zero_point_term_to_add_eV": {"r²SCAN+rVV10": 0.01}}, {"quantity": "adsorption energy", "definition": "The energy of the adsorbed complex less that of the reactants apart. It's negative where the gas binds, before it reacts. Only places near the reacting sites were searched.", "eV": {"r²SCAN+rVV10": -0.48, "CCSD(T) on a cluster": -0.45, "HSE06-D3(BJ)": -0.47, "rev-vdW-DF2": -0.44, "RPBE": -0.1, "ωB97M-V on a cluster": -0.45}, "agreement": "The slab's 3 methods with dispersion agree on the sign, and span 0.04 eV, or 8% of r²SCAN+rVV10's value. RPBE, without dispersion, has the same sign as r²SCAN+rVV10.", "zero_point_term_to_add_eV": {"r²SCAN+rVV10": 0.05}}, {"quantity": "reaction energy", "definition": "The energy of the path's end less that of the reactants apart. It's negative where the step releases energy. The product is the minimum in which this path ends, and may not be the lowest.", "eV": {"r²SCAN+rVV10": 0.11, "CCSD(T) on a cluster": 0.28, "HSE06-D3(BJ)": 0.16, "rev-vdW-DF2": 0.14, "RPBE": 0.6, "ωB97M-V on a cluster": 0.19}, "agreement": "The slab's 3 methods with dispersion agree on the sign, and span 0.05 eV, or 45% of r²SCAN+rVV10's value. RPBE, without dispersion, has the same sign as r²SCAN+rVV10.", "zero_point_term_to_add_eV": {"r²SCAN+rVV10": 0.11}}, {"quantity": "reaction energy to the lowest product found", "definition": "The same equation's energy, to the lowest product of a separate search over sites and conformers, which a learned potential proposed and DFT relaxed. No path to that product was calculated. This case's series take this value. Its route or site: directly. In it O57 is bonded to H116 and Si53; Si81 is bonded to O85, O78, C111 and Cl115; Cl115 is bonded to Si81; H116 is bonded to O57.", "eV": {"r²SCAN+rVV10": 0.03, "HSE06-D3(BJ)": 0.07, "rev-vdW-DF2": 0.05, "RPBE": 0.57}, "agreement": "The slab's 3 methods with dispersion agree on the sign, and span 0.04 eV."}], "rate_constants": {"about": "log₁₀ of rates in s⁻¹ over one saddle at one site, by harmonic transition-state theory. Each takes its method's energies, and r²SCAN+rVV10's quantum vibrations of the atoms that the zero-point terms cover, with those under 50 cm⁻¹ raised to that. The spread is that of the methods with dispersion. It isn't the whole error, since tunnelling, other paths, anharmonic motion and the other atoms' entropy are left out. None is given where a barrier is too low for the theory, or from a molecule that the method binds by under 3kT. They haven't been checked against measurements, and aren't rates of growth or etching.", "tables": [{"of": "From the gas over the saddle. It's for a free site and an ideal gas at 1 Torr, and holds while adsorbed molecules mostly desorb again. None is given where they would mostly fill the site.", "rates": [{"celsius": 25, "log10_per_second": {"r²SCAN+rVV10": -21.6, "CCSD(T) on a cluster": -25.3, "HSE06-D3(BJ)": -22.2, "rev-vdW-DF2": -20.9, "RPBE": -29.9, "ωB97M-V on a cluster": -22.5}, "spread_in_decades": 4.4}, {"celsius": 250, "log10_per_second": {"r²SCAN+rVV10": -11.4, "CCSD(T) on a cluster": -13.5, "HSE06-D3(BJ)": -11.7, "rev-vdW-DF2": -11.0, "RPBE": -16.2, "ωB97M-V on a cluster": -11.9}, "spread_in_decades": 2.5}, {"celsius": 600, "log10_per_second": {"r²SCAN+rVV10": -5.9, "CCSD(T) on a cluster": -7.2, "HSE06-D3(BJ)": -6.1, "rev-vdW-DF2": -5.7, "RPBE": -8.7, "ωB97M-V on a cluster": -6.2}, "spread_in_decades": 1.5}]}, {"of": "From the adsorbed complex over the saddle. The molecule can desorb instead, so this doesn't rank gases by how readily they react.", "rates": [{"celsius": 25, "log10_per_second": {"r²SCAN+rVV10": -19.3, "CCSD(T) on a cluster": -22.6, "HSE06-D3(BJ)": -19.8, "rev-vdW-DF2": -18.1, "RPBE": null, "ωB97M-V on a cluster": -19.8}, "spread_in_decades": 4.5}, {"celsius": 250, "log10_per_second": {"r²SCAN+rVV10": -6.0, "CCSD(T) on a cluster": -7.9, "HSE06-D3(BJ)": -6.3, "rev-vdW-DF2": -5.3, "RPBE": null, "ωB97M-V on a cluster": -6.3}, "spread_in_decades": 2.6}, {"celsius": 600, "log10_per_second": {"r²SCAN+rVV10": 1.1, "CCSD(T) on a cluster": -0.1, "HSE06-D3(BJ)": 0.9, "rev-vdW-DF2": 1.5, "RPBE": null, "ωB97M-V on a cluster": 0.9}, "spread_in_decades": 1.6}]}, {"of": "Backwards from the path's end over the saddle.", "rates": [{"celsius": 25, "log10_per_second": {"r²SCAN+rVV10": -8.0, "CCSD(T) on a cluster": -8.9, "HSE06-D3(BJ)": -7.8, "rev-vdW-DF2": -6.8, "RPBE": -8.2, "ωB97M-V on a cluster": -7.7}, "spread_in_decades": 2.1}, {"celsius": 250, "log10_per_second": {"r²SCAN+rVV10": 0.6, "CCSD(T) on a cluster": 0.1, "HSE06-D3(BJ)": 0.7, "rev-vdW-DF2": 1.2, "RPBE": 0.4, "ωB97M-V on a cluster": 0.7}, "spread_in_decades": 1.1}, {"celsius": 600, "log10_per_second": {"r²SCAN+rVV10": 5.1, "CCSD(T) on a cluster": 4.8, "HSE06-D3(BJ)": 5.1, "rev-vdW-DF2": 5.5, "RPBE": 5.0, "ωB97M-V on a cluster": 5.2}, "spread_in_decades": 0.7}]}]}, "states": {"about": "All of these are r²SCAN+rVV10's, unless a key names another method. An atom's number is its place in the cell, and a bonded neighbour is any atom within about 1.3 times the sum of the covalent radii, which at a saddle can be a mere contact. Energies count from the surface before the step, with any arriving gas far away. An imaginary wavenumber is from DFT's curvature along a direction that the optimiser's model gave, so its size is roughly a lower limit. Stiff vibrations are the harmonic ones above 1300 cm⁻¹, of the atoms around the reacting bonds alone. A slab's gap and edges are those of the whole thin slab at its k-points, surface states and underside included, so they aren't the material's own. Where a molecule has no bound empty level, its LUMO is a state of its box. The dipole is the whole cell's, and is positive where its positive end is on top. Bader's charges are from VASP's smooth valence density, in basins that critic2 found, and in tests lay up to 0.23 e from those of our DFT code (about 6% of Si's, and 10% of H's). ", "in_order": [{"state": "the surface before the step", "is": "a minimum", "lengths_Å": {"Si81–O57": 1.64}, "stiff_vibrations_per_cm": [1433, 1441, 3029, 3111, 3119], "bonded_neighbours_Å": {"O57": "Si53 1.61, Si81 1.64", "Si81": "O85 1.63, O78 1.63, O57 1.64, C111 1.83"}, "bader_charges_e": {"O57": -1.63, "Si81": 3.14}, "gap_eV": {"r²SCAN+rVV10": 6.63, "HSE06-D3(BJ)": 7.56}, "band_edges_from_the_vacuum_eV": {"r²SCAN+rVV10": {"highest_filled": -7.98, "lowest_empty": -1.35}, "HSE06-D3(BJ)": {"highest_filled": -8.83, "lowest_empty": -1.27}}, "dipole_e_Å": 0.15, "angles_deg": {"Si81–O57–Si53": 139}}, {"state": "the arriving gas", "is": "a molecule of HCl", "lengths_Å": {"Cl115–H116": 1.28}, "stiff_vibrations_per_cm": [2979], "bonded_neighbours_Å": {"Cl115": "H116 1.28", "H116": "Cl115 1.28"}, "bader_charges_e": {"Cl115": -0.3, "H116": 0.3}, "homo_lumo_gap_eV": {"r²SCAN+rVV10": 7.79, "HSE06-D3(BJ)": 8.3}}, {"state": "the adsorbed complex", "is": "a minimum off the path, the lowest that was found with the gas whole, which may lie at another site", "energy_eV": -0.48, "lengths_Å": {"Cl115–H116": 1.31, "H116–O97": 1.76, "Cl115–H102": 2.46}, "stiff_vibrations_per_cm": [1438, 1441, 2468, 3031, 3108, 3129], "bonded_neighbours_Å": {"O97": "H101 0.97, Si73 1.64", "H102": "O98 0.97", "Cl115": "H116 1.31", "H116": "Cl115 1.31"}, "bader_charges_e": {"O97": -1.49, "H102": 0.65, "Cl115": -0.41, "H116": 0.4, "sum over the atoms from the gas": -0.01}, "gap_eV": {"r²SCAN+rVV10": 6.68, "HSE06-D3(BJ)": 7.57}, "dipole_e_Å": -0.05}, {"state": "the path's start", "is": "a minimum", "energy_eV": -0.22, "lengths_Å": {"Si81–Cl115": 5.4, "O57–H116": 4.62, "Cl115–H116": 1.3, "Si81–O57": 1.64}}, {"state": "the saddle", "is": "a saddle", "energy_eV": 1.3, "lengths_Å": {"Si81–Cl115": 2.7, "O57–H116": 0.99, "Cl115–H116": 2.1, "Si81–O57": 1.9}, "angles_deg": {"H116–Cl115–Si81": 55, "O57–Si81–Cl115": 72, "Cl115–H116–O57": 124, "Si81–O57–H116": 99}, "stiff_vibrations_per_cm": [1431, 1439, 3018, 3113, 3156, 3235], "bonded_neighbours_Å": {"O57": "H116 0.99, Si53 1.73, Si81 1.90", "Si81": "O85 1.61, O78 1.62, O57 1.90, C111 1.85, Cl115 2.70", "Cl115": "Si81 2.70", "H116": "O57 0.99"}, "bader_charges_e": {"O57": -1.54, "Si81": 3.02, "Cl115": -0.71, "H116": 0.68, "sum over the atoms from the gas": -0.03}, "gap_eV": {"r²SCAN+rVV10": 5.82, "HSE06-D3(BJ)": 6.64}, "dipole_e_Å": -0.32}, {"state": "the path's end", "is": "a minimum", "energy_eV": 0.11, "lengths_Å": {"Si81–Cl115": 2.09, "O57–H116": 0.96, "Cl115–H116": 3.53, "Si81–O57": 3.15}, "stiff_vibrations_per_cm": [1433, 1437, 3037, 3117, 3137, 3770], "bonded_neighbours_Å": {"O57": "H116 0.96, Si53 1.63", "Si81": "O85 1.61, O78 1.62, C111 1.83, Cl115 2.09", "Cl115": "Si81 2.09", "H116": "O57 0.96"}, "bader_charges_e": {"O57": -1.47, "Si81": 3.05, "Cl115": -0.76, "H116": 0.67, "sum over the atoms from the gas": -0.1}, "gap_eV": {"r²SCAN+rVV10": 6.54, "HSE06-D3(BJ)": 7.6}, "dipole_e_Å": -0.16}]}, "structures": {"about": "Positions in Å of the reacting groups and the atoms that hold them, with the vacuum along +z. The minima and saddles are r²SCAN+rVV10's. The slab is periodic in its plane, so two bonded atoms may be printed a cell apart.", "the path's start": "Si53 6.31 9.91 11.31; O57 5.29 11.11 11.70; O78 3.78 13.09 12.44; Si81 5.13 12.25 12.85; O85 6.39 13.28 12.83; C111 4.97 11.53 14.53; Cl115 2.40 8.49 15.58; H116 2.29 8.78 14.33", "the saddle": "Si53 6.41 9.82 11.38; O57 5.27 10.93 12.06; O78 3.88 13.07 12.41; Si81 5.16 12.46 13.18; O85 6.60 12.98 12.67; C111 5.19 13.06 14.93; Cl115 3.99 10.39 14.46; H116 4.52 10.39 12.43", "the path's end": "Si53 6.25 9.80 11.26; O57 5.05 10.85 11.57; O78 3.65 13.31 12.46; Si81 4.84 13.29 13.56; O85 6.29 13.37 12.86; C111 4.61 14.57 14.85; Cl115 4.67 11.47 14.59; H116 4.19 10.62 11.20"}, "run_times": ["relaxations with the learned potential PET-MAD and D3(BJ) (114 atoms): 119 s on 8 vCPUs (AMD EPYC).", "search for the lowest product with the learned potential PET-MAD and D3(BJ) (116 atoms): 495 s on 16 vCPUs (AMD EPYC).", "search for the step's paths with the learned potential PET-MAD and D3(BJ) (116 atoms): 5,909 s on 16 vCPUs (AMD EPYC).", "starts for a second search with the learned potential PET-MAD and D3(BJ) (116 atoms): 549 s on 8 vCPUs (AMD EPYC).", "searches for saddles and their ends with a learned potential, and not DFT (116 atoms): 187 s on one shared H100.", "single points on a second search's paths with the learned potential PET-MAD and D3(BJ) (116 atoms): 91 s on 4 vCPUs (AMD EPYC).", "first guesses at the step's saddles with the learned potential PET-MAD and D3(BJ) (116 atoms): 368 s on 16 vCPUs (AMD EPYC).", "relaxations with a learned potential, and not DFT (116 atoms): 59 s on one shared H100.", "checks of the proposed structures with the learned potential PET-MAD and D3(BJ) (116 atoms): 27 s on 8 vCPUs (AMD EPYC).", "single points of a molecule or a capped cluster in HSE06-D3(BJ), ωB97M-V, r²SCAN+rVV10, in a triple-zeta basis, in PySCF, 5 runs (2 to 16 atoms): 6 to 122 s each on 8 vCPUs (AMD EPYC, Intel Xeon).", "CCSD(T) of a molecule or a capped cluster in a triple-zeta basis, with MP2 in a quadruple-zeta one, in PySCF, 2 runs (2 to 14 atoms): 8 to 155 s each on 8 vCPUs (AMD EPYC, Intel Xeon).", "CCSD(T) of a molecule or a capped cluster in a triple-zeta basis, with MP2 in a quadruple-zeta one, in PySCF, 3 runs (16 atoms): 221 to 233 s each on 16 vCPUs (AMD EPYC)."]}